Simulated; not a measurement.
{"formula": "CaDyReH6", "space_group": "F-43m", "property": "orbital make-up of the electronic states", "method": {"name": "r²SCAN, with Löwdin's projections of the states", "program": "our DFT code", "known_error": "In our tests on 61 crystals, our DFT code and VASP agreed within 0.05 eV on a centre and 1 point on a share nine times in ten, but another choice of orbitals often changes a share by 10 to 60% of itself, and typically moves a centre by 0.1 eV, or by 0.3 for an early metal's d and 0.7 for a metal's p."}, "notes": ["Our DFT code projects the states on free atoms' orbitals, made orthogonal by Löwdin's method, and our own script averages over energy, so counts and shares are approximate.", "A shell's centre is the mean energy of the middle 80% of its filled states, over all its element's atoms, and its marks are the means around their 10% and 90% points. Its count includes its share of the bonds, so a formally empty shell has one too.", "Energies are from the valence-band top, and states are counted down to −12 eV, or −17 for Dy 5d. A shell may have gaps between its marks, so its centre is a mean and needn't be a level. Weight in a distant band can pull a mark far out, and the centre too.", "The shares of the highest filled and the lowest empty state are means over any states that are degenerate with them. Those within 0.3 eV can differ, since a flatter band nearby can outweigh that state.", "The rest of the states lies in shells that aren't named, such as most elements' outer s, or in no orbital, as between the atoms. Most metals' empty p shells aren't projected on, so their neighbours' counts and shares take in part of that weight.", "The empty d shell of Ca is projected on for the shares, and not for the counts.", "The d shells of Ca and Dy are wide enough to take in part of the neighbours' states, so their weight in the filled states can be too high.", "These states are calculated without spin–orbit coupling, which would split Re 5d.", "The remaining notes are on the crystal's structure and ground state.", "Dy is calculated as trivalent, with its 4f electrons held in the core, so their moment and levels are left out. Its PAW file is pslibrary's, regenerated with an added f projector that was set by agreement with VASP.", "The gap in r²SCAN is usually too narrow, but the 4f levels that are left out, above all Pr's and Tb's, can really lie inside a wide gap, and make the real one narrower still.", "With spin–orbit coupling a gap in r²SCAN is usually too narrow, so it needn't be nearer the real one than the gap without.", "The ground state's values with spin–orbit coupling are our DFT code's without it, plus the changes that VASP finds in r²SCAN, since our DFT code can't add it with our PAW files that hold 4f electrons in the core."], "caution": "The crystal's structure or ground state is in some doubt; see the notes after the results.", "values": {"filled_shells": {"Dy 5d": {"electrons_per_atom": 1.8, "centre_eV": -2.66, "lower_mark_eV": -5.4, "upper_mark_eV": -0.1}, "Re 5d": {"electrons_per_atom": 6.6, "centre_eV": -1.1, "lower_mark_eV": -4.7, "upper_mark_eV": 0.0}, "H 1s": {"electrons_per_atom": 1.2, "centre_eV": -3.87, "lower_mark_eV": -6.2, "upper_mark_eV": -2.3}}, "shares_within_0.3_eV_of_the_valence_band_top_percent": {"Re 5d": 82, "Dy 5d": 9, "Ca 3d": 4, "H 1s": 2, "the rest": 3}, "shares_within_0.3_eV_of_the_conduction_band_bottom_percent": {"Dy 5d": 64, "Ca 3d": 33, "Re 5d": 2, "the rest": 1}, "shares_of_the_highest_filled_state_percent": {"Re 5d": 82, "Dy 5d": 11, "Ca 3d": 5, "the rest": 1}, "shares_of_the_lowest_empty_state_percent": {"Dy 5d": 65, "Ca 3d": 34, "the rest": 1}}, "structure": {"cell": {"a": 7.152}, "sites": [["Ca", "4a", 0, 0, 0], ["Dy", "4b", 0.5, 0.5, 0.5], ["Re", "4c", 0.25, 0.25, 0.25], ["H", "24g", 0.0031, 0.25, 0.25]], "relaxed_in": "r²SCAN", "starting_structure": "a calculated one, made by putting other elements into a structure from the Materials Project or the Crystallography Open Database and relaxing it with the learned potential PET-OMat"}, "ground_state": {"method": "r²SCAN", "program": "our DFT code", "energy_above_hull_meV_per_atom": 0, "magnetic_order_without_4f_moments": "none"}, "notes_on_the_results": {"notes": ["The remaining notes are on the crystal's structure and ground state.", "The ground state's band edges weren't searched for again with spin–orbit coupling, so its gap with that may be too wide."]}, "run_times": {"this_property": ["Our DFT code, r²SCAN single point with density of states, 2 runs (9 atoms, 6×6×6 k-mesh, 14×14×14 k-mesh for the density of states): 25 to 27 s each on 4 vCPUs (Intel Xeon).", "Of these, the runs added for the analysis of the shells (methods run: r²SCAN) used 1.7 vCPU-minutes.", "Of these, the runs added for the analysis of the band edges (methods run: r²SCAN) used 1.8 vCPU-minutes.", "A calculation may also rest on runs that weren't added for it."]}}